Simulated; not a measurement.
{"material": "Cr(110) on Pd₂Si(0001) (Fe₂P structure)", "family": "metal films on silicides and a germanide", "design": {"metal": "Cr(110)", "substrate": "Pd2Si(0001)"}, "interface": "Cr(110) on Pd₂Si(0001) (Fe₂P structure)", "metal_structure": "bcc", "model": "A clean film on a clean face, at 0 K. It is strained to a common cell with at least six of its atoms to a layer, and never to a smaller one or a multiple of that, even where the two lattices match, so it usually meets the face at many different sites. The work of adhesion is the work to part them, or twice the metal's surface energy if that is less. The contact angle follows from it by the Young–Dupré equation.", "method": "r²SCAN+rVV10 with PAW at 450 eV, in our DFT code. The learned potential PET-MAD searched for the face's reconstruction and the film's placing, and DFT relaxed the lowest that it found, with the ceramic's lower half held and the film's outer layers rigid. There is no dipole correction. Each material's crystal and surface energy, and an insulator's band edges, were calculated once beforehand, and aren't among this design's timed runs.", "check_against_measurements": {"summary": "No measurement of wetting was found for these crystals, so the values are unchecked. On insulating oxides and halides, the same method's changes were 0.73 J/m² off, against 0.84 for predicting none.", "properties": {}}, "known_limit": "The work to part is the strained film's, while the metal's surface energy is the unstrained one. The contact angle, the cap on the work of adhesion and any interface energy therefore mix the two, and may be biased where the strain changes the film's area by over 5%, as it does in this cell. The size of that bias wasn't calculated.", "warnings": ["This method makes chromium far too magnetic, with 2.4 to 2.8 μB inside test films and a lattice constant of 2.945 Å in our DFT code, and 2.7 μB and 2.950 Å for the crystal in VASP, against a measured 0.62 μB and 2.884 Å (as quoted by Harris-Lee et al. 2021, arXiv:2103.02532). Held nonmagnetic, in cells of other strains, its surface energy was a quarter higher, and its work to part about 0.1 J/m² higher on three oxides and 1.0 higher on one nitride. So its values needn't be real chromium's.", "The pair was screened for reactions by a potential with no spin, which can miss this metal's."], "work_of_adhesion_J_per_m2": 3.35, "work_to_part_J_per_m2": 3.35, "work_to_part_before_sides_relax_J_per_m2": 3.62, "work_to_part_by_PET_MAD_J_per_m2": 3.41, "given_back_as_sides_relax_J_per_m2": {"film": 0.09, "ceramic": 0.19}, "contact_angle_degrees": 86, "metal_surface_energy_J_per_m2": 3.13, "ceramic_surface_energy_mean_of_both_faces_J_per_m2": 1.91, "first_layer_above_highest_ceramic_atom_angstrom": 1.94, "first_layer_to_nearest_ceramic_atom": {"Cr–Pd": {"least_angstrom": 2.48, "mean_angstrom": 2.64, "film_atoms": 22, "film_atoms_near_the_least": 20, "near_means_within_angstrom": 0.35}, "Cr–Si": {"least_angstrom": 2.45, "mean_angstrom": 3.12, "film_atoms": 22, "film_atoms_near_the_least": 10, "near_means_within_angstrom": 0.35}}, "in_the_top_angstrom_of_a_cell_of_the_bare_face": "1 Si and 3 Pd", "area_angstrom2": 144.6, "film_principal_strains": [0.0689, 0.0024], "angle_as_laid_between_film_shortest_in_plane_bond_and_face_shortest_repeat_degrees": 10.9, "k_mesh": [2, 2, 1], "crystals": ["Pd₂Si is indexed in P-62m, with a = 6.460 Å, c = 3.479 Å, as DFT relaxed it. It started from the Crystallography Open Database's entry 9017376, which PET-MAD relaxed first."], "structure_relaxed_by_PET_MAD": {"cell_angstrom": [[-6.46, 11.189, 0.0], [-12.92, 0.0, 0.0], [0.0, 0.0, 27.65]], "elements": ["Pd", "Pd", "Pd", "Pd", "Pd", "Pd", "Pd", "Pd", "Pd", "Pd", "Pd", "Pd", "Si", "Si", "Si", "Si", "Si", "Si", "Si", "Si", "Pd", "Pd", "Pd", "Pd", "Pd", "Pd", "Pd", "Pd", "Pd", "Pd", "Pd", "Pd", "Si", "Si", "Si", "Si", "Pd", "Pd", "Pd", "Pd", "Pd", "Pd", "Pd", "Pd", "Pd", "Pd", "Pd", "Pd", "Si", "Si", "Si", "Si", "Si", "Si", "Si", "Si", "Pd", "Pd", "Pd", "Pd", "Pd", "Pd", "Pd", "Pd", "Pd", "Pd", "Pd", "Pd", "Si", "Si", "Si", "Si", "Pd", "Pd", "Pd", "Pd", "Pd", "Pd", "Pd", "Pd", "Pd", "Pd", "Pd", "Pd", "Si", "Si", "Si", "Si", "Si", "Si", "Si", "Si", "Pd", "Pd", "Pd", "Pd", "Pd", "Pd", "Pd", "Pd", "Pd", "Pd", "Pd", "Pd", "Si", "Si", "Si", "Si", "Cr", "Cr", "Cr", "Cr", "Cr", "Cr", "Cr", "Cr", "Cr", "Cr", "Cr", "Cr", "Cr", "Cr", "Cr", "Cr", "Cr", "Cr", "Cr", "Cr", "Cr", "Cr", "Cr", "Cr", "Cr", "Cr", "Cr", "Cr", "Cr", "Cr", "Cr", "Cr", "Cr", "Cr", "Cr", "Cr", "Cr", "Cr", "Cr", "Cr", "Cr", "Cr", "Cr", "Cr", "Cr", "Cr", "Cr", "Cr", "Cr", "Cr", "Cr", "Cr", "Cr", "Cr", "Cr", "Cr", "Cr", "Cr", "Cr", "Cr", "Cr", "Cr", "Cr", "Cr", "Cr", "Cr", "Cr", "Cr", "Cr", "Cr", "Cr", "Cr", "Cr", "Cr", "Cr", "Cr", "Cr", "Cr", "Cr", "Cr", "Cr", "Cr", "Cr", "Cr", "Cr", "Cr", "Cr", "Cr"], "positions_angstrom": [[-1.777, 0.001, 5.5], [-8.237, 0.001, 5.5], [-5.007, 5.595, 5.5], [-11.467, 5.595, 5.5], [-5.573, 1.537, 5.502], [-12.033, 1.537, 5.502], [-8.803, 7.131, 5.502], [-15.264, 7.131, 5.502], [-2.344, 4.056, 5.5], [-8.804, 4.056, 5.5], [-5.574, 9.65, 5.5], [-12.034, 9.65, 5.5], [-6.461, 3.729, 5.772], [-12.921, 3.729, 5.772], [-9.691, 9.323, 5.772], [-16.151, 9.323, 5.772], [-3.232, 1.864, 5.774], [-9.692, 1.864, 5.774], [-6.462, 7.459, 5.774], [-12.923, 7.459, 5.774], [-10.407, 11.187, 7.216], [-16.867, 11.187, 7.216], [-7.177, 5.592, 7.216], [-13.637, 5.592, 7.216], [-4.488, 3.417, 7.216], [-10.949, 3.417, 7.216], [-7.719, 9.012, 7.216], [-14.179, 9.012, 7.216], [-1.259, 2.177, 7.217], [-7.719, 2.177, 7.217], [-4.489, 7.771, 7.217], [-10.95, 7.771, 7.217], [-6.461, 11.189, 7.144], [-12.922, 11.189, 7.144], [-3.231, 5.594, 7.144], [-9.691, 5.594, 7.144], [-1.71, 0.0, 8.963], [-8.17, 0.0, 8.963], [-4.94, 5.595, 8.963], [-11.4, 5.595, 8.963], [-5.605, 1.481, 8.963], [-12.066, 1.481, 8.963], [-8.835, 7.075, 8.963], [-15.296, 7.075, 8.963], [-2.375, 4.114, 8.963], [-8.835, 4.114, 8.963], [-5.605, 9.709, 8.963], [-12.066, 9.709, 8.963], [-6.46, 3.73, 8.963], [-12.92, 3.73, 8.963], [-9.69, 9.324, 8.963], [-16.151, 9.324, 8.963], [-3.23, 1.865, 8.963], [-9.69, 1.865, 8.963], [-6.46, 7.46, 8.963], [-12.92, 7.46, 8.963], [-3.935, 0.0, 10.698], [-10.316, -0.016, 10.794], [-7.085, 5.579, 10.794], [-13.625, 5.595, 10.698], [-4.528, 3.473, 10.787], [-10.92, 3.323, 10.683], [-7.69, 8.918, 10.683], [-14.219, 9.068, 10.787], [-1.338, 2.226, 10.712], [-7.762, 2.19, 10.747], [-4.532, 7.785, 10.747], [-11.028, 7.821, 10.712], [0.031, -0.046, 10.684], [-6.505, 0.024, 10.769], [-3.275, 5.619, 10.769], [-9.66, 5.549, 10.684], [-8.153, 11.125, 12.335], [-14.603, 11.329, 12.743], [-4.912, 5.734, 12.744], [-11.383, 5.53, 12.335], [-5.569, 1.496, 12.462], [-12.145, 1.446, 12.359], [-8.915, 7.041, 12.359], [-15.259, 7.091, 12.462], [-15.284, 4.197, 12.53], [-8.878, 4.07, 12.491], [-18.568, 9.664, 12.491], [-12.054, 9.792, 12.53], [-6.394, 3.836, 12.485], [-12.973, 3.702, 12.437], [-9.743, 9.297, 12.437], [-16.085, 9.431, 12.485], [-3.183, 1.887, 12.497], [-9.776, 1.873, 12.622], [-6.546, 7.468, 12.622], [-12.873, 7.482, 12.497], [-3.725, 0.018, 14.15], [-10.635, 0.142, 14.236], [-7.405, 5.736, 14.236], [-13.416, 5.612, 14.15], [-4.355, 3.361, 14.177], [-11.229, 3.356, 14.184], [-7.999, 8.951, 14.184], [-14.045, 8.956, 14.177], [-1.261, 2.039, 14.154], [-7.358, 2.62, 14.303], [-4.128, 8.215, 14.303], [-10.951, 7.634, 14.154], [-6.635, 10.976, 14.306], [-12.727, 11.42, 14.453], [-3.036, 5.826, 14.453], [-9.865, 5.382, 14.306], [-15.799, 17.781, 16.308], [-18.915, 18.608, 16.29], [-14.089, 12.313, 16.406], [-15.268, 8.312, 16.356], [-16.827, 13.448, 16.332], [-18.353, 9.468, 16.255], [-19.878, 14.66, 16.264], [-21.229, 10.723, 16.253], [-22.902, 15.584, 16.419], [-11.22, 11.529, 16.429], [-12.727, 16.522, 16.366], [-7.137, 7.853, 16.332], [-10.188, 9.065, 16.264], [-12.038, 13.907, 16.355], [-13.211, 9.99, 16.419], [-15.123, 15.063, 16.255], [-15.957, 10.927, 16.366], [-17.999, 16.318, 16.253], [-19.029, 12.186, 16.308], [-20.91, 17.124, 16.429], [-22.145, 13.014, 16.29], [-23.779, 17.907, 16.406], [-8.756, 8.508, 18.102], [-11.658, 9.428, 18.149], [-13.552, 14.532, 18.127], [-14.671, 10.415, 18.214], [-16.435, 15.599, 18.118], [-17.597, 11.488, 18.143], [-19.333, 16.603, 18.182], [-20.535, 12.56, 18.153], [-22.324, 17.583, 18.244], [-10.545, 13.515, 18.188], [-25.242, 18.611, 18.174], [-14.367, 17.083, 18.143], [-17.305, 18.155, 18.153], [-12.634, 11.988, 18.244], [-13.775, 7.921, 18.188], [-15.552, 13.017, 18.174], [-16.782, 8.938, 18.127], [-18.446, 14.103, 18.102], [-19.665, 10.005, 18.118], [-21.348, 15.023, 18.149], [-9.643, 11.008, 18.182], [-24.361, 16.01, 18.214], [-15.838, 17.6, 20.067], [-18.775, 18.617, 20.067], [-14.076, 12.514, 20.067], [-15.251, 8.445, 20.067], [-17.013, 13.531, 20.067], [-18.188, 9.462, 20.067], [-19.95, 14.548, 20.067], [-21.124, 10.479, 20.067], [-22.886, 15.565, 20.067], [-11.14, 11.496, 20.067], [-12.902, 16.582, 20.067], [-7.323, 7.936, 20.067], [-10.259, 8.953, 20.067], [-12.021, 14.039, 20.067], [-13.196, 9.97, 20.067], [-14.957, 15.057, 20.067], [-16.132, 10.988, 20.067], [-17.894, 16.074, 20.067], [-19.068, 12.005, 20.067], [-20.83, 17.091, 20.067], [-22.005, 13.022, 20.067], [-23.767, 18.108, 20.067], [-8.791, 8.445, 22.15], [-11.727, 9.462, 22.15], [-13.489, 14.548, 22.15], [-14.664, 10.479, 22.15], [-16.426, 15.565, 22.15], [-17.6, 11.496, 22.15], [-19.362, 16.582, 22.15], [-20.537, 12.514, 22.15], [-22.299, 17.6, 22.15], [-10.553, 13.531, 22.15], [-25.235, 18.617, 22.15], [-14.37, 17.091, 22.15], [-17.307, 18.108, 22.15], [-12.608, 12.005, 22.15], [-13.783, 7.936, 22.15], [-15.545, 13.022, 22.15], [-16.719, 8.953, 22.15], [-18.481, 14.039, 22.15], [-19.656, 9.97, 22.15], [-21.418, 15.057, 22.15], [-9.672, 10.988, 22.15], [-24.354, 16.074, 22.15]]}, "structure_relaxed_by_DFT": {"cell_angstrom": [[-6.46, 11.189, 0.0], [-12.92, 0.0, 0.0], [0.0, 0.0, 27.65]], "elements": ["Pd", "Pd", "Pd", "Pd", "Pd", "Pd", "Pd", "Pd", "Pd", "Pd", "Pd", "Pd", "Si", "Si", "Si", "Si", "Si", "Si", "Si", "Si", "Pd", "Pd", "Pd", "Pd", "Pd", "Pd", "Pd", "Pd", "Pd", "Pd", "Pd", "Pd", "Si", "Si", "Si", "Si", "Pd", "Pd", "Pd", "Pd", "Pd", "Pd", "Pd", "Pd", "Pd", "Pd", "Pd", "Pd", "Si", "Si", "Si", "Si", "Si", "Si", "Si", "Si", "Pd", "Pd", "Pd", "Pd", "Pd", "Pd", "Pd", "Pd", "Pd", "Pd", "Pd", "Pd", "Si", "Si", "Si", "Si", "Pd", "Pd", "Pd", "Pd", "Pd", "Pd", "Pd", "Pd", "Pd", "Pd", "Pd", "Pd", "Si", "Si", "Si", "Si", "Si", "Si", "Si", "Si", "Pd", "Pd", "Pd", "Pd", "Pd", "Pd", "Pd", "Pd", "Pd", "Pd", "Pd", "Pd", "Si", "Si", "Si", "Si", "Cr", "Cr", "Cr", "Cr", "Cr", "Cr", "Cr", "Cr", "Cr", "Cr", "Cr", "Cr", "Cr", "Cr", "Cr", "Cr", "Cr", "Cr", "Cr", "Cr", "Cr", "Cr", "Cr", "Cr", "Cr", "Cr", "Cr", "Cr", "Cr", "Cr", "Cr", "Cr", "Cr", "Cr", "Cr", "Cr", "Cr", "Cr", "Cr", "Cr", "Cr", "Cr", "Cr", "Cr", "Cr", "Cr", "Cr", "Cr", "Cr", "Cr", "Cr", "Cr", "Cr", "Cr", "Cr", "Cr", "Cr", "Cr", "Cr", "Cr", "Cr", "Cr", "Cr", "Cr", "Cr", "Cr", "Cr", "Cr", "Cr", "Cr", "Cr", "Cr", "Cr", "Cr", "Cr", "Cr", "Cr", "Cr", "Cr", "Cr", "Cr", "Cr", "Cr", "Cr", "Cr", "Cr", "Cr", "Cr"], "positions_angstrom": [[-1.777, 0.001, 5.5], [-8.237, 0.001, 5.5], [-5.007, 5.595, 5.5], [-11.467, 5.595, 5.5], [-5.573, 1.537, 5.502], [-12.033, 1.537, 5.502], [-8.803, 7.131, 5.502], [-15.264, 7.131, 5.502], [-2.344, 4.056, 5.5], [-8.804, 4.056, 5.5], [-5.574, 9.65, 5.5], [-12.034, 9.65, 5.5], [-6.461, 3.729, 5.772], [-12.921, 3.729, 5.772], [-9.691, 9.323, 5.772], [-16.151, 9.323, 5.772], [-3.232, 1.864, 5.774], [-9.692, 1.864, 5.774], [-6.462, 7.459, 5.774], [-12.923, 7.459, 5.774], [-10.407, 11.187, 7.216], [-16.867, 11.187, 7.216], [-7.177, 5.592, 7.216], [-13.637, 5.592, 7.216], [-4.488, 3.417, 7.216], [-10.949, 3.417, 7.216], [-7.719, 9.012, 7.216], [-14.179, 9.012, 7.216], [-1.259, 2.177, 7.217], [-7.719, 2.177, 7.217], [-4.489, 7.771, 7.217], [-10.95, 7.771, 7.217], [-6.461, 11.189, 7.144], [-12.922, 11.189, 7.144], [-3.231, 5.594, 7.144], [-9.691, 5.594, 7.144], [-1.71, 0.0, 8.963], [-8.17, 0.0, 8.963], [-4.94, 5.595, 8.963], [-11.4, 5.595, 8.963], [-5.605, 1.481, 8.963], [-12.066, 1.481, 8.963], [-8.835, 7.075, 8.963], [-15.296, 7.075, 8.963], [-2.375, 4.114, 8.963], [-8.835, 4.114, 8.963], [-5.605, 9.709, 8.963], [-12.066, 9.709, 8.963], [-6.46, 3.73, 8.963], [-12.92, 3.73, 8.963], [-9.69, 9.324, 8.963], [-16.151, 9.324, 8.963], [-3.23, 1.865, 8.963], [-9.69, 1.865, 8.963], [-6.46, 7.46, 8.963], [-12.92, 7.46, 8.963], [-3.93, -0.006, 10.654], [-10.32, -0.024, 10.748], [-7.09, 5.571, 10.748], [-13.621, 5.588, 10.654], [-4.521, 3.469, 10.766], [-10.922, 3.326, 10.647], [-7.691, 8.92, 10.647], [-14.212, 9.064, 10.766], [-1.346, 2.227, 10.681], [-7.743, 2.194, 10.694], [-4.512, 7.789, 10.694], [-11.036, 7.821, 10.681], [0.023, -0.045, 10.656], [-6.496, 0.013, 10.734], [-3.266, 5.608, 10.734], [-9.667, 5.55, 10.656], [-8.171, 11.139, 12.272], [-14.599, 11.322, 12.658], [-4.909, 5.727, 12.658], [-11.401, 5.544, 12.272], [-5.561, 1.479, 12.384], [-12.14, 1.456, 12.3], [-8.91, 7.051, 12.3], [-15.251, 7.074, 12.384], [-15.274, 4.189, 12.496], [-8.86, 4.06, 12.415], [-18.55, 9.654, 12.415], [-12.044, 9.784, 12.496], [-6.393, 3.825, 12.428], [-12.973, 3.71, 12.372], [-9.743, 9.305, 12.372], [-16.084, 9.42, 12.428], [-3.188, 1.891, 12.443], [-9.76, 1.868, 12.538], [-6.53, 7.463, 12.538], [-12.878, 7.485, 12.443], [-3.758, 0.062, 14.112], [-10.626, 0.143, 14.144], [-7.395, 5.738, 14.144], [-13.448, 5.656, 14.112], [-4.388, 3.374, 14.099], [-11.215, 3.394, 14.066], [-7.985, 8.989, 14.066], [-14.079, 8.969, 14.099], [-1.265, 2.025, 14.083], [-7.378, 2.537, 14.187], [-4.148, 8.132, 14.187], [-10.955, 7.619, 14.083], [-6.606, 11.007, 14.146], [-12.753, 11.398, 14.348], [-3.062, 5.803, 14.348], [-9.837, 5.412, 14.146], [-15.794, 17.718, 16.268], [-18.891, 18.671, 16.234], [-14.053, 12.401, 16.398], [-15.3, 8.367, 16.325], [-16.894, 13.434, 16.248], [-18.216, 9.529, 16.191], [-19.937, 14.672, 16.182], [-21.118, 10.628, 16.202], [-22.881, 15.562, 16.386], [-11.218, 11.53, 16.425], [-12.794, 16.468, 16.336], [-7.204, 7.84, 16.248], [-10.246, 9.078, 16.182], [-12.07, 13.962, 16.325], [-13.191, 9.968, 16.386], [-14.986, 15.124, 16.191], [-16.024, 10.874, 16.336], [-17.888, 16.223, 16.202], [-19.024, 12.124, 16.268], [-20.908, 17.124, 16.425], [-22.121, 13.076, 16.234], [-23.743, 17.996, 16.398], [-8.77, 8.489, 18.31], [-11.716, 9.457, 18.37], [-13.5, 14.543, 18.374], [-14.652, 10.44, 18.408], [-16.416, 15.595, 18.318], [-17.576, 11.5, 18.35], [-19.348, 16.609, 18.361], [-20.534, 12.564, 18.326], [-22.313, 17.595, 18.429], [-10.556, 13.534, 18.393], [-25.224, 18.621, 18.362], [-14.346, 17.094, 18.35], [-17.304, 18.158, 18.326], [-12.623, 12.0, 18.429], [-13.786, 7.939, 18.393], [-15.533, 13.026, 18.362], [-16.731, 8.948, 18.374], [-18.46, 14.084, 18.31], [-19.646, 10.0, 18.318], [-21.407, 15.052, 18.37], [-9.658, 11.014, 18.361], [-24.342, 16.035, 18.408], [-15.832, 17.607, 20.434], [-18.769, 18.624, 20.434], [-14.07, 12.521, 20.434], [-15.245, 8.452, 20.434], [-17.007, 13.538, 20.434], [-18.181, 9.47, 20.434], [-19.943, 14.556, 20.434], [-21.118, 10.487, 20.434], [-22.88, 15.573, 20.434], [-11.134, 11.504, 20.434], [-12.896, 16.59, 20.434], [-7.316, 7.944, 20.435], [-10.253, 8.961, 20.435], [-12.015, 14.047, 20.435], [-13.189, 9.978, 20.435], [-14.951, 15.064, 20.435], [-16.126, 10.995, 20.435], [-17.888, 16.081, 20.435], [-19.062, 12.012, 20.435], [-20.824, 17.099, 20.435], [-21.999, 13.03, 20.435], [-23.761, 18.116, 20.435], [-8.785, 8.452, 22.517], [-11.721, 9.47, 22.517], [-13.483, 14.556, 22.517], [-14.658, 10.487, 22.517], [-16.42, 15.573, 22.517], [-17.594, 11.504, 22.517], [-19.356, 16.59, 22.517], [-20.53, 12.521, 22.517], [-22.292, 17.607, 22.517], [-10.546, 13.538, 22.517], [-25.229, 18.624, 22.517], [-14.364, 17.099, 22.517], [-17.3, 18.116, 22.517], [-12.602, 12.012, 22.517], [-13.777, 7.944, 22.517], [-15.538, 13.03, 22.517], [-16.713, 8.961, 22.517], [-18.475, 14.047, 22.517], [-19.65, 9.978, 22.517], [-21.411, 15.064, 22.517], [-9.666, 10.995, 22.517], [-24.348, 16.081, 22.517]]}, "run_times": ["search of a film's placings with PET-MAD (196 atoms): 278 s on 16 vCPUs (AMD EPYC).", "r²SCAN+rVV10 relaxation of a slab in our DFT code (196 atoms): 526 s on 60 vCPUs (Intel Xeon).", "r²SCAN+rVV10 relaxation of a slab in our DFT code, 5 runs (88 to 108 atoms): 70 to 1,137 s each on 16 vCPUs (AMD EPYC, Intel Xeon)."]}